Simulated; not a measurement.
{"formula": "Au5GaSn4", "space_group": "P1", "property": "electric field gradients and quadrupole couplings", "method": {"name": "r²SCAN", "program": "dft", "known_error": "These runs use's own PAW data, which differ from the ground state's."}, "notes": ["The gradients are for atoms at rest. Vzz is the tensor's principal value of largest size. A coupling is the size of eQVzz/h, for the isotope's tabulated quadrupole moment Q (Stone, IAEA, INDC(NDS)-0833, 2021). A site's number counts its element's sites in the structure's order.", "Spin–orbit coupling is left out, which can move the gradients at and beside Au and Sn. In our tests it moved some heavy elements' by next to nothing, and Bi's in Bi₂Se₃ by over half."], "caution": "Some of these results are doubtful; see the notes after them.", "structure": {"cell": {"a": 5.505, "b": 6.505, "c": 6.609, "alpha": 85.8, "beta": 67.31, "gamma": 77.56}, "sites": [["Au", "1a", 0, 0, 0], ["Au", "1a", 0.0744, 0.4227, 0.1937], ["Au", "1a", 0.2515, 0.7866, 0.3338], ["Au", "1a", 0.6922, 0.1752, 0.4781], ["Au", "1a", 0.7796, 0.5629, 0.6693], ["Ga", "1a", 0.7236, 0.7912, 0.3368], ["Sn", "1a", 0.1623, 0.1587, 0.5668], ["Sn", "1a", 0.2256, 0.6041, 0.7669], ["Sn", "1a", 0.5522, 0.9645, 0.8916], ["Sn", "1a", 0.6151, 0.4067, 0.102]], "relaxed_in": "r²SCAN", "starting_structure": "a calculated one from the Alexandria database"}, "values": {"sites": {"Au1": {"Vzz_1e21_V_per_m2": -9.98, "asymmetry": 0.92, "Vzz_axis": "at 32° to its shortest bond (to Ga)", "isotope": "197Au", "quadrupole_coupling_size_MHz": 132, "highest_NQR_line_MHz": 74.7}, "Au2": {"Vzz_1e21_V_per_m2": -8.04, "asymmetry": 0.59, "Vzz_axis": "at 63° to its shortest bond (to Ga)", "isotope": "197Au", "quadrupole_coupling_size_MHz": 106, "highest_NQR_line_MHz": 56.2}, "Au3": {"Vzz_1e21_V_per_m2": 5.37, "asymmetry": 0.83, "Vzz_axis": "at 84° to its shortest bond (to Ga)", "isotope": "197Au", "quadrupole_coupling_size_MHz": 71.1, "highest_NQR_line_MHz": 39.4}, "Au4": {"Vzz_1e21_V_per_m2": -7.88, "asymmetry": 0.66, "Vzz_axis": "at 64° to its shortest bond (to Ga)", "isotope": "197Au", "quadrupole_coupling_size_MHz": 104, "highest_NQR_line_MHz": 55.8}, "Au5": {"Vzz_1e21_V_per_m2": 7.57, "asymmetry": 0.28, "Vzz_axis": "at 73° to its shortest bond (to Ga)", "isotope": "197Au", "quadrupole_coupling_size_MHz": 100, "highest_NQR_line_MHz": 50.7}, "Ga": {"Vzz_1e21_V_per_m2": 4.27, "asymmetry": 0.17, "isotope": "69Ga", "quadrupole_coupling_size_MHz": 17.6, "highest_NQR_line_MHz": 8.86}, "Sn1": {"Vzz_1e21_V_per_m2": -7.54, "asymmetry": 0.46}, "Sn2": {"Vzz_1e21_V_per_m2": 8.21, "asymmetry": 0.97}, "Sn3": {"Vzz_1e21_V_per_m2": -8.38, "asymmetry": 0.43}, "Sn4": {"Vzz_1e21_V_per_m2": -10.6, "asymmetry": 0.65}}}, "ground_state": {"method": "r²SCAN", "program": "dft", "energy_above_hull_meV_per_atom": 60, "magnetic_order": "none"}, "notes_on_the_results": {"notes": ["By Löwdin's projections in the DFT code, Au1's d orbitals hold 9.61 electrons, and dxy + dx²−y² − (dxz + dyz)/2 − dz² is +0.03, with z along the axis of Vzz; Au2's d orbitals hold 9.65 electrons, and dxy + dx²−y² − (dxz + dyz)/2 − dz² is +0.04, with z along the axis of Vzz; Au4's d orbitals hold 9.64 electrons, and dxy + dx²−y² − (dxz + dyz)/2 − dz² is +0.03, with z along the axis of Vzz. These counts move charge from anions to cations, so they compare only between sites with like neighbours, and to about 0.03 electron. A positive imbalance makes Vzz more positive, but uneven p orbitals, which aren't counted, often outweigh it.", "The gradient at Au1, Au2, Au3, Au4 and Au5 is less sure than the known error says. Those of linear gold(I) were 11 to 38% too small, and those of square-planar gold(III) up to 1.9 mm/s off, most of all where the measured one is near zero.", "At Ga, Sn1, Sn2, Sn3 and Sn4, a coarser mesh of k-points may change the gradient by up to a quarter, or by 0.04 × 10²¹ V/m² where it is small.", "Where the asymmetry is near 1, Vzz's sign and axis say little.", "The remaining notes are on the crystal's structure and ground state.", "Started from a learned potential's guess instead, DFT relaxes the crystal into another form, with space group P1 and 21.48 Å³ per atom, which is 10 meV per atom lower, and which the energy above the hull doesn't count."]}, "run_times": {"this_property": ["r²SCAN single point with electric field gradients (10 atoms, 2,080 k-points): 7.3 min on 16 vCPUs (Intel Xeon).", "r²SCAN single point with electric field gradients on a coarser k-mesh as a check (10 atoms, 960 k-points): 58 s on 16 vCPUs (Intel Xeon).", "r²SCAN single point (10 atoms, 480 k-points): 38 s on 16 vCPUs (AMD EPYC).", "Together these used 2.4 vCPU-hours."]}}